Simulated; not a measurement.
{"formula": "SrAg2AuBr8", "space_group": "P2/m", "property": "relaxed structure and formation energy", "method": {"name": "r²SCAN+rVV10", "program": "dft", "known_error": "On compounds with a large volume per atom in our tests, it missed measured formation enthalpies by 0.06 eV per atom and volumes by 1.7% on average. Its competing phases and elements may have used any of our builds. Put on one zero, their energies agreed within 0.13 meV per atom in nine of ten, but about one magnetic run in fifty ended in another state."}, "notes": ["A learned potential took the relaxation's first steps, and DFT finished it. No distortion of lower symmetry was looked for, except any that an order of spins or orbitals brings, so the crystal may be unstable against one.", "The values with spin–orbit coupling rest on a further run, with no atom moved and the spins started along c. All the others leave it out.", "The hull is built from a list of measured and predicted phases of these elements, in the same method. Most of those were relaxed by a learned potential and then loosely by DFT, which in a few left the potential's cell as it was.", "In our tests the cohesive energies of 22 transition metals missed by 0.4 eV per atom on average, and a compound carries its elements' errors in proportion.", "The states at the Fermi level are averaged over about 0.1 eV.", "A label such as Br1 counts that element's sites, in the structure's order.", "Our list of phases has no other structure of this formula, so none was compared.", "Without a U, r²SCAN+rVV10 can turn an insulating oxide or halide with moments into a metal.", "r²SCAN+rVV10 can give a metal moments that are too large, or that the real one lacks, and can choose the wrong order."], "caution": "Some of these results are doubtful; see the notes after them.", "values": {"formation_energy_eV_per_atom": -0.738, "energy_above_hull_meV_per_atom": 91, "cohesive_energy_eV_per_atom": 2.73, "band_gap_eV": 0.0, "states_at_fermi_level_per_eV_per_atom": 0.34, "unenhanced_sommerfeld_coefficient_mJ_per_K2_per_mol_of_atoms": 0.81, "density_g_per_cm3": 5.13, "volume_Å3_per_atom": 30.75, "magnetic_order": "ferromagnetic", "kind_of_order_is_decided_in_this_method": false, "net_moment_μB_per_formula_unit": 1.0, "formation_energy_with_spin_orbit_eV_per_atom": -0.737, "band_gap_with_spin_orbit_eV": 0.0, "states_at_fermi_level_with_spin_orbit_per_eV_per_atom": 0.33, "dimensions_of_bonding": 3, "is_polar": false, "nearest_neighbours_Å": {"Au–Br": 2.49, "Ag–Br": 2.65, "Sr–Br": 2.99}, "neighbours": {"Ag": "6 Br (2 at 2.65, 2 at 2.74 and 2 at 3.05 Å) [AgBr₆ octahedron, uneven bonds, angles 79 to 102°]", "Sr": "6 Br (4 at 2.99 and 2 at 3.07 Å) [SrBr₆ octahedron, angles 76 to 104°]", "Au": "6 Br (4 at 2.49 and 2 at 3.10 Å) [AuBr₄ square, angles 85 to 95°]", "Br1": "2 Ag at 2.74 Å (101° apart) and 1 Sr at 3.07 Å", "Br2": "2 Ag at 2.65 Å (94° apart) and 1 Au at 3.10 Å", "Br3": "1 Au at 2.49 Å, 1 Sr at 2.99 Å and 1 Ag at 3.05 Å"}, "shortest_distances_of_other_pairs_Å": {"Ag–Ag": 3.86}, "lowest_mixture_of_other_formulas": [{"formula": "AgAuBr4", "space_group": "C2/c", "share_of_atoms": 0.5, "formation_energy_eV_per_atom": -0.293, "structure_is_by_analogy": true}, {"formula": "SrBr2", "space_group": "P4/n", "share_of_atoms": 0.25, "formation_energy_eV_per_atom": -2.424, "structure_is_from": "the Materials Project"}, {"formula": "Ag3Br4", "space_group": "C2/m", "share_of_atoms": 0.194, "formation_energy_eV_per_atom": -0.397, "structure_is_by_analogy": true}, {"formula": "Br2", "share_of_atoms": 0.056}], "energy_above_that_mixture_meV_per_atom": 91}, "structure": {"cell": {"a": 6.293, "b": 8.105, "c": 7.234, "beta": 89.58}, "sites": [["Ag", "2i", 0, 0.2616, 0], ["Sr", "1g", 0.5, 0, 0.5], ["Au", "1h", 0.5, 0.5, 0.5], ["Br", "2m", 0.1913, 0, 0.173], ["Br", "2n", 0.2382, 0.5, 0.1384], ["Br", "4o", 0.2588, 0.2919, 0.6441]], "relaxed_in": "r²SCAN+rVV10", "before_relaxation": {"source": "a calculated one from the Alexandria database", "space_group": "P2/m", "cell": {"a": 6.759, "b": 8.15, "c": 7.603, "beta": 93.71}, "sites": [["Ag", "2i", 0, 0.2582, 0], ["Sr", "1g", 0.5, 0, 0.5], ["Au", "1h", 0.5, 0.5, 0.5], ["Br", "2m", 0.191, 0, 0.1678], ["Br", "2n", 0.2143, 0.5, 0.1477], ["Br", "4o", 0.2829, 0.2911, 0.6403]]}}, "notes_on_the_results": {"notes": ["Through its 6 Br, Ag shares edges with 2 Ag, and corners with 4 Sr and 4 Au. Through its 6 Br, Sr shares edges with 2 Au, and corners with 8 Ag. Through its 6 Br, Au shares edges with 2 Sr, and corners with 8 Ag.", "The crystal's strongest bonds, judged by their lengths, formed layers before its relaxation, and now form a three-dimensional network. A bond that joins them, Ag–Br, has shortened from 3.45 to 3.05 Å.", "The formation energy is relative to fcc Ag, fcc Sr (ferromagnetic in r²SCAN+rVV10, unlike the real metal; the moments lower that metal by about 8 meV per Sr atom), fcc Au and solid Br₂.", "The magnetic order is undecided, since the lowest states are too close to rank with confidence."]}, "run_times": {"relaxation_and_ground_state": ["The learned potential PET-MAD, first guess at the structure, which DFT may not use (12 atoms): 12 s on 4 vCPUs (Intel Xeon).", "r²SCAN+rVV10 single point, 2 runs (12 atoms): 11 s (48 k-points, light settings) and 35 s (36 k-points, spin-polarised) on 4 vCPUs (Intel Xeon).", "r²SCAN+rVV10 single point, 24 runs (spin-polarised): from 6 s (24 atoms, 24 k-points, light settings) to 35 s (12 atoms, 48 k-points, light settings) on 16 vCPUs, summing to 6.5 min.", "r²SCAN+rVV10 relaxation (12 atoms, 108 k-points, spin-polarised, 9 steps): 63 s on 16 vCPUs (Intel Xeon).", "r²SCAN+rVV10 single point with band energies, 3 runs (12 atoms, 240 k-points, spin-polarised): from 16 s (bands at 72 k-points) to 43 s (bands at 207 k-points) on 16 vCPUs, summing to 86 s.", "r²SCAN+rVV10 single point with density of states (12 atoms, 54 k-points, 432-point k-mesh for the density of states, spin-polarised): 10 s on 16 vCPUs (AMD EPYC).", "r²SCAN+rVV10+SOC single point with density of states (12 atoms, 54 k-points, 432-point k-mesh for the density of states): 2.1 min on 16 vCPUs (Intel Xeon).", "Together these used 3.0 vCPU-hours."]}}